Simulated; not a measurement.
{"formula": "SrCu5Si2", "space_group": "Immm", "property": "Bader charges", "method": {"name": "r²SCAN, with Bader's analysis of the density", "program": "our DFT code", "known_error": "In our tests on over 100 crystals, our DFT code's and VASP's mean charges of an element differed by 0.01 e in the median, and by about 0.3 e at most, in perchlorates, where our DFT code's match a calculation with all the electrons."}, "notes": ["A Bader charge is not an oxidation state: in a salt it's usually smaller, and in an alloy it also counts how the atoms share the space.", "Our own script averages the atoms' charges, and gives any maximum of the density on a bond between two like atoms of a non-metal or metalloid to those atoms.", "Electrons between the atoms, as in an electride, count as an atom's unless the density has a maximum there."], "structure": {"cell": {"a": 3.953, "b": 6.723, "c": 9.383}, "sites": [["Sr", "2a", 0, 0, 0], ["Cu", "2d", 0.5, 0, 0.5], ["Cu", "8l", 0, 0.1796, 0.3429], ["Si", "4j", 0.5, 0, 0.2567]], "relaxed_in": "r²SCAN", "starting_structure": "a calculated one from the Alexandria database"}, "values": {"mean_charges_e": {"Sr": 1.37, "Cu": -0.19, "Si": -0.2}, "mean_basin_volumes_Å3": {"Sr": 17.6, "Cu": 14.9, "Si": 16.3}}, "ground_state": {"method": "r²SCAN", "program": "our DFT code", "energy_above_hull_meV_per_atom": 75, "magnetic_order": "none"}, "run_times": {"this_property": ["Our DFT code, r²SCAN single point with Bader charges (8 atoms, 720 k-points): 39 s on 4 vCPUs (Intel Xeon)."]}}